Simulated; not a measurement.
{"material": "Al0.75Sc0.25N with Mg on 4.17% of the cation sites and Hf on 4.17% of the cation sites, stress-free", "series": ["Wurtzites with 2 Mg on cation sites and 2 Hf on cation sites, in a cell of 48 formula units, stress-free: the host changes", "Al0.75Sc0.25N with 2 Mg on cation sites and 2 X on cation sites, in a cell of 48 formula units, stress-free: the element X changes", "Al0.75Sc0.25N with n Mg on cation sites and n Hf on cation sites, in a cell of 48 formula units, stress-free: the number n changes", "Al0.75Sc0.25N with 2 X on cation sites and 2 Hf on cation sites, in a cell of 48 formula units, stress-free: the element X changes"], "method": "Plane-wave PAW DFT in our DFT code, with static nuclei, in a neutral periodic cell of 48 formula units, Al32Sc12Hf2Mg2N48. Structures were searched with the learned potential PET-MAD, which also proposed the steps, and relaxed on r²SCAN+rVV10's forces at the k-point (¼, ¼, ¼). Values in r²SCAN, PBEsol and LDA are each relaxed again in that functional, on its own lattice, and HSE06's are single points on the r²SCAN+rVV10 structures. Energies, gaps and charges are taken on four k-points that include Γ, after a search for lower electronic states, which also tries spin in the main method, and in the others if the gap is narrow. A gap is between the last filled and the first empty level there, a defect's included. The smooth cutoff is centred at 570 eV, or 510 eV in HSE06. The cell's size and c/a are free, and it keeps its hexagonal or cubic shape. The cations are in one fixed quasi-random arrangement. Coordinations are Hoppe's effective ones, with their weighted bond lengths. The layered structure is the wurtzite's own cell, relaxed with each column's mean buckling held at zero, so it needn't be a minimum. Rock salt and zinc blende have a quasi-random arrangement of their own. Two cells' levels are lined up by the mean electrostatic potential at their N atoms. There is no vibrational, surface or interface energy.", "known_errors": ["The checks against measurements give mean differences, for r²SCAN+rVV10 unless another method is named. Our marks were set beforehand. A value's is in brackets, and changes between compositions or stresses have to be within 50% of their size, with 80% going the right way.", "The lattice constant a, against AlScN and GaScN films: 0.8% off on 13 values (mark 1%); the changes are 31% off; 9 of 9 go the right way. This met our marks.", "The ratio c/a, against AlScN, AlBN, GaScN and ZnMgO films: 0.9% off on 20 values (mark 1.5%); the changes are 33% off; 12 of 12 go the right way. This met our marks.", "The HSE06 gap, against AlScN, AlBN, AlYN and ZnMgO films: 12% off on 13 values (mark 10%); the changes are 39% off; 7 of 8 go the right way. This missed our marks.", "The dopant's share past which rock salt is lower than wurtzite, against where it first appears in films: 33% off on 4 values (mark 25%). This missed our marks. It's 49% against 35 to 40% in AlScN, 37% against 58% in ZnMgO, and 19% against 30% in AlCrN.", "Other dopants weren't checked, nor the effects of vacancies or strain.", "VASP's r²SCAN+rVV10 differs by 1% on 7 energies (of 339 meV per formula unit on average).", "In undoped crystals, on 33 energies (of 350 meV per formula unit on average), the differences from the RPA are 3% for r²SCAN+rVV10, 5% for r²SCAN, 9% for PBEsol, 6% for LDA and 4% for HSE06.", "A doped cell's stress-free phases are searched twice, the second time harder. So a lower form may remain.", "Another quasi-random arrangement of the dopants changed 36 energies between phases by 5% on average, and 27 meV per formula unit at most."], "energy_over_the_wurtzite_phase_meV_per_formula_unit": {"layered hexagonal (held flat)": {"r²SCAN+rVV10": 80.4, "r²SCAN": 90.8, "PBEsol": 46.8, "LDA": 38.2, "HSE06": 78.5, "methods_agree_on_the_sign": "yes"}, "rock salt": {"r²SCAN+rVV10": 118.8, "r²SCAN": 164.2, "PBEsol": 43.1, "LDA": 21.7, "HSE06": 124.7, "methods_agree_on_the_sign": "yes"}, "zinc blende": {"r²SCAN+rVV10": 116.1, "r²SCAN": 114.8, "PBEsol": 108.8, "LDA": 112.9, "HSE06": 119.7, "methods_agree_on_the_sign": "yes"}}, "lowest_of_these": {"r²SCAN+rVV10": "wurtzite", "r²SCAN": "wurtzite", "PBEsol": "wurtzite", "LDA": "wurtzite", "HSE06": "wurtzite"}, "changes": {"from": "AlN with Sc on 25% of the cation sites, stress-free", "the layered hexagonal (held flat) phase's energy over the wurtzite phase's, in meV per formula unit": {"r²SCAN+rVV10": -31.2, "r²SCAN": -31.5, "PBEsol": -28.0, "LDA": -28.2, "HSE06": -31.2, "methods_agree_on_the_sign": "yes"}, "the rock salt phase's energy over the wurtzite phase's, in meV per formula unit": {"r²SCAN+rVV10": -38.9, "r²SCAN": -38.2, "PBEsol": -31.4, "LDA": -31.7, "HSE06": -35.6, "methods_agree_on_the_sign": "yes"}, "the zinc blende phase's energy over the wurtzite phase's, in meV per formula unit": {"r²SCAN+rVV10": 16.3, "r²SCAN": 15.9, "PBEsol": 15.4, "LDA": 16.4, "HSE06": 16.0, "methods_agree_on_the_sign": "yes"}, "the wurtzite phase's gap, in eV": {"r²SCAN+rVV10": -0.42, "r²SCAN": -0.44, "PBEsol": -0.35, "LDA": -0.34, "HSE06": -0.46, "methods_agree_on_the_sign": "yes"}, "the wurtzite phase's last filled and first empty levels, in eV": {"HSE06": [0.22, -0.23]}}, "phases": {"wurtzite": {"search": "PET-MAD relaxed 51 starts, of which 51 kept this phase, and r²SCAN+rVV10 refined 2.", "r²SCAN+rVV10": {"a_A": 3.254, "c_A": 5.005, "c_over_a": 1.538, "mean_u": 0.3936, "least_and_most_buckling_of_a_column_A": [0.32, 0.63], "volume_per_cation_site_A3": 22.95, "by_element": {"Al": {"coordination": 4.0, "bond_A": 1.904, "bader_charge_e": 2.49}, "Hf": {"coordination": 4.0, "bond_A": 2.038, "bader_charge_e": 2.32}, "Sc": {"coordination": 4.0, "bond_A": 2.079, "bader_charge_e": 1.89}, "Mg": {"coordination": 4.0, "bond_A": 2.065, "bader_charge_e": 1.69}, "N": {"coordination": 3.8, "bond_A": 1.943, "bader_charge_e": -2.3}}}, "r²SCAN": {"a_A": 3.257, "c_A": 5.02}, "PBEsol": {"a_A": 3.261, "c_A": 4.99}, "LDA": {"a_A": 3.238, "c_A": 4.938}, "gap_eV": {"r²SCAN+rVV10": 3.51, "r²SCAN": 3.53, "PBEsol": 3.08, "LDA": 3.06, "HSE06": 4.35}}, "layered hexagonal (held flat)": {"r²SCAN+rVV10": {"a_A": 3.425, "c_A": 4.284, "c_over_a": 1.251, "mean_u": 0.5, "least_and_most_buckling_of_a_column_A": [0.0, 0.0], "volume_per_cation_site_A3": 21.76, "by_element": {"Al": {"coordination": 4.5, "bond_A": 1.971, "bader_charge_e": 2.51}, "Hf": {"coordination": 4.8, "bond_A": 2.076, "bader_charge_e": 2.35}, "Sc": {"coordination": 4.9, "bond_A": 2.11, "bader_charge_e": 1.88}, "Mg": {"coordination": 4.7, "bond_A": 2.111, "bader_charge_e": 1.7}, "N": {"coordination": 4.5, "bond_A": 2.01, "bader_charge_e": -2.31}}}, "r²SCAN": {"a_A": 3.429, "c_A": 4.291}, "PBEsol": {"a_A": 3.431, "c_A": 4.274}, "LDA": {"a_A": 3.404, "c_A": 4.234}, "gap_eV": {"r²SCAN+rVV10": 2.13, "r²SCAN": 2.15, "PBEsol": 1.72, "LDA": 1.67, "HSE06": 2.95}, "last_filled_and_first_empty_levels'_shifts_from_the_wurtzite_phase_eV": {"HSE06": [1.11, -0.29]}}, "rock salt": {"search": "PET-MAD relaxed 51 starts, of which 51 kept this phase, and r²SCAN+rVV10 refined 2.", "r²SCAN+rVV10": {"a_A": 4.208, "volume_per_cation_site_A3": 18.63, "by_element": {"Al": {"coordination": 5.9, "bond_A": 2.067, "bader_charge_e": 2.52}, "Sc": {"coordination": 5.9, "bond_A": 2.162, "bader_charge_e": 1.89}, "Mg": {"coordination": 5.9, "bond_A": 2.174, "bader_charge_e": 1.71}, "Hf": {"coordination": 5.9, "bond_A": 2.139, "bader_charge_e": 2.42}, "N": {"coordination": 5.8, "bond_A": 2.093, "bader_charge_e": -2.33}}}, "r²SCAN": {"a_A": 4.214}, "PBEsol": {"a_A": 4.208}, "LDA": {"a_A": 4.173}, "gap_eV": {"r²SCAN+rVV10": 1.96, "r²SCAN": 1.99, "PBEsol": 1.48, "LDA": 1.42, "HSE06": 2.76}, "last_filled_and_first_empty_levels'_shifts_from_the_wurtzite_phase_eV": {"HSE06": [0.94, -0.66]}}, "zinc blende": {"search": "PET-MAD relaxed 51 starts, of which 51 kept this phase, and r²SCAN+rVV10 refined 2.", "r²SCAN+rVV10": {"a_A": 4.527, "volume_per_cation_site_A3": 23.19, "by_element": {"Al": {"coordination": 4.0, "bond_A": 1.911, "bader_charge_e": 2.48}, "Sc": {"coordination": 4.0, "bond_A": 2.067, "bader_charge_e": 1.86}, "Mg": {"coordination": 4.0, "bond_A": 2.053, "bader_charge_e": 1.69}, "Hf": {"coordination": 4.0, "bond_A": 2.043, "bader_charge_e": 2.3}, "N": {"coordination": 3.8, "bond_A": 1.947, "bader_charge_e": -2.29}}}, "r²SCAN": {"a_A": 4.533}, "PBEsol": {"a_A": 4.53}, "LDA": {"a_A": 4.493}, "gap_eV": {"r²SCAN+rVV10": 2.97, "r²SCAN": 3.01, "PBEsol": 2.52, "LDA": 2.53, "HSE06": 3.68}, "last_filled_and_first_empty_levels'_shifts_from_the_wurtzite_phase_eV": {"HSE06": [0.09, -0.58]}}}, "r²SCAN+rVV10_structure_of_the_wurtzite_phase": {"cell_A": [[9.763, 0.0, 0.0], [0.0, 11.273, 0.0], [0.0, 0.0, 10.009]], "fractional_positions": {"Al": "0.9997 0.0019 0.0022; 0.1622 0.2474 0.0086; 0.9987 0.1614 0.2515; 0.1605 0.4097 0.2512; 0.9935 0.9991 0.5015; 0.1543 0.2491 0.4967; 0.9953 0.1576 0.7546; 0.9980 0.4988 0.0080; 0.1568 0.9200 0.2571; 0.9960 0.5043 0.4968; 0.1554 0.7535 0.5073; 0.9898 0.6736 0.7499; 0.1598 0.9197 0.7480; 0.3321 0.1727 0.2638; 0.5051 0.4088 0.2591; 0.5101 0.2477 0.5003; 0.3354 0.4969 0.0159; 0.5030 0.7525 0.9985; 0.5082 0.9224 0.2574; 0.5109 0.7538 0.5039; 0.5036 0.9150 0.7465; 0.8392 0.2439 0.0034; 0.6686 0.1612 0.2569; 0.6743 0.9971 0.5038; 0.8344 0.2420 0.5006; 0.6738 0.1581 0.7488; 0.8351 0.7527 0.0005; 0.8357 0.9200 0.2530; 0.6711 0.5057 0.5007; 0.8348 0.7515 0.5028; 0.6733 0.6797 0.7567; 0.8391 0.9156 0.7492", "Hf": "0.1634 0.4157 0.7530; 0.8334 0.4127 0.7423", "Sc": "0.1570 0.7516 0.9894; 0.3285 0.9992 0.0091; 0.5021 0.2512 0.0009; 0.3325 0.9938 0.4807; 0.3316 0.1599 0.7350; 0.5023 0.4175 0.7418; 0.3320 0.6773 0.2420; 0.3305 0.5000 0.4754; 0.3373 0.6741 0.7419; 0.6731 0.9938 0.9933; 0.8334 0.4108 0.2510; 0.6692 0.6723 0.2409", "Mg": "0.0006 0.6721 0.2513; 0.6654 0.5047 0.9972", "N": "0.9996 0.0028 0.1934; 0.1642 0.2451 0.1997; 0.9966 0.1621 0.4415; 0.1457 0.4096 0.4433; 0.9980 0.0008 0.6909; 0.1452 0.2457 0.6871; 0.0014 0.1659 0.9453; 0.1670 0.4163 0.9586; 0.0095 0.4957 0.1927; 0.1657 0.7685 0.1904; 0.9974 0.6663 0.4581; 0.1453 0.9116 0.4452; 0.9999 0.5122 0.6900; 0.1502 0.7572 0.7030; 0.9815 0.6541 0.9384; 0.1551 0.9278 0.9350; 0.3323 0.0053 0.2295; 0.5015 0.2446 0.2130; 0.3309 0.1832 0.4572; 0.5175 0.4112 0.4535; 0.3326 0.9821 0.6922; 0.5178 0.2398 0.6908; 0.3201 0.1725 0.9438; 0.4864 0.4216 0.9441; 0.3334 0.4844 0.2143; 0.5002 0.7708 0.1859; 0.3329 0.6868 0.4603; 0.5206 0.9121 0.4449; 0.3267 0.4991 0.6829; 0.5175 0.7571 0.6916; 0.3425 0.6584 0.9593; 0.4948 0.9094 0.9340; 0.6688 0.0023 0.2023; 0.8332 0.2332 0.1932; 0.6712 0.1616 0.4474; 0.8331 0.4128 0.4689; 0.6714 0.9963 0.6981; 0.8356 0.2340 0.6897; 0.6820 0.1699 0.9358; 0.8472 0.4057 0.9467; 0.6563 0.4928 0.2018; 0.8367 0.7667 0.1863; 0.6707 0.6676 0.4513; 0.8344 0.9163 0.4456; 0.6727 0.5184 0.6951; 0.8333 0.7558 0.6932; 0.6689 0.6825 0.9458; 0.8522 0.9115 0.9368"}}, "run_times": ["one phase's search with PET-MAD, and its r²SCAN+rVV10 relaxations in our DFT code, 6 runs (96 atoms): 109 to 321 s each on 8 vCPUs (AMD EPYC 9755, Intel Xeon).", "one route's r²SCAN+rVV10 relaxations and elastic bands in our DFT code, with starts and steps from PET-MAD (96 atoms): 645 s on 8 vCPUs (AMD EPYC 9755).", "r²SCAN+rVV10 single points in our DFT code, with a search for lower electronic states and Bader charges (96 atoms): 714 s on 8 vCPUs (AMD EPYC 9755).", "the phases, bands and saddle relaxed again in r²SCAN, in our DFT code, with steps from PET-MAD (96 atoms): 483 s on 8 vCPUs (AMD EPYC 9755).", "r²SCAN single points in our DFT code, with a search for lower electronic states (96 atoms): 470 s on 8 vCPUs (AMD EPYC 9755).", "the phases, bands and saddle relaxed again in PBEsol, in our DFT code, with steps from PET-MAD (96 atoms): 480 s on 8 vCPUs (AMD EPYC 9755).", "PBEsol single points in our DFT code, with a search for lower electronic states (96 atoms): 96 s on 8 vCPUs (AMD EPYC 9755).", "the phases, bands and saddle relaxed again in LDA, in our DFT code, with steps from PET-MAD (96 atoms): 613 s on 8 vCPUs (AMD EPYC 9755).", "LDA single points in our DFT code, with a search for lower electronic states (96 atoms): 57 s on 8 vCPUs (AMD EPYC 9755).", "HSE06 single points in our DFT code, with a search for lower electronic states (96 atoms): 41 s on one H100."]}